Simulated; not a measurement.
{"formula": "Zr4Fe2N", "space_group": "Fd-3m", "property": "dilute substitutional solute", "of": {"solute": "Si"}, "method": {"name": "r²SCAN supercell, relaxed in a fixed cell and corrected for its strain", "program": "dft", "known_error": "In pure non-magnetic metals, plain r²SCAN missed 22 measured heats of solution by 0.13 eV on average and up to 0.5, 32 changes of volume by 0.6 Å³ and up to 3.8, with transition metals' the worst, and 18 bindings with a vacancy by 0.07 eV and up to 0.2, and all three heats at saturation were 0.3 to 0.7 eV too high; no compound was checked; no magnet was checked in this functional."}, "notes": ["One atom of Si took the place of one of Fe or Zr or N in an antiferromagnetic supercell of 56 atoms that repeats every 8.7 Å, and the atoms were relaxed in the fixed cell. Each of nine unlike sites was calculated.", "An element's sites are numbered in the order in which the structure lists them.", "The remaining notes are on the crystal's structure and ground state.", "r²SCAN can give a metal moments that are too large, or that the real one lacks, and can choose the wrong order."], "caution": "The crystal's structure or ground state is in some doubt; see the notes after the results.", "structure": {"origin_choice": 2, "cell": {"a": 12.255}, "sites": [["Zr", "16c", 0, 0, 0], ["Zr", "48f", 0.441, 0.125, 0.125], ["Fe", "32e", 0.2064, 0.2064, 0.2064], ["N", "16d", 0.5, 0.5, 0.5]], "relaxed_in": "r²SCAN", "starting_structure": "a calculated one from the Materials Project"}, "values": {"replaces": "Fe", "heat_of_solution_from_its_element_eV": -1.83, "chemical_potential_of_the_replaced_atom_for_that_heat_from_its_element_eV": -0.3, "heat_of_solution_at_saturation_eV": 0.65, "change_of_volume_Å3_per_solute_atom": 2.3}, "ground_state": {"method": "r²SCAN", "program": "dft", "energy_above_hull_meV_per_atom": 55, "magnetic_order": "antiferromagnetic"}, "notes_on_the_results": {"notes": ["Its heat of solution on Fe is −1.83 eV, counted from Si (space group Fd-3m), so dissolving it gives off heat. By these energies the host lies above a mixture of other phases, and so can't grow in equilibrium. The conditions that those would set stand in for its growth, with a chemical potential, counted from the element at 0 K, of −0.30 eV for Fe. The heat would be −1.75 eV on Fe, −1.54 eV on Zr1, −1.37 eV on Zr1, 0.89 eV on N, 0.94 eV on N, 1.63 eV on Zr2, 1.85 eV on Zr2 and 1.91 eV on Zr2. At saturation the heat on Fe is 0.65 eV, with chemical potentials, counted from the elements at 0 K, of −2.47 eV for Si and −0.30 eV for Fe, in equilibrium with solid ZrFe₂ from the Materials Project, solid Zr₄N from Alexandria, solid Zr₂N from the Materials Project and solid Zr₂Si from the Materials Project. That heat depends on how stable solid Zr₄N really is, for which only a predicted structure was used. The higher the heat at saturation, the less dissolves. The host lies 55 meV per atom above its competing phases of other formulas, and is taken as level with them for the chemical potentials, which is a convention: setting them by the host and some of those phases could move a heat by many times that much.", "With the Si on Fe, relaxing moves the nearest atoms: 6 Zr by 0.04 Å outwards on average; 3 Fe by under 0.01 Å. The Si ends 0.11 Å off the site, and as nearest neighbours has 9 Zr at 2.73 to 3.18 Å and 3 Fe at 2.91 to 2.95 Å. By the cell's stress and the host's bulk modulus, each atom of Si would swell the crystal by 2.3 Å³, or 14% of a mean atom's volume. The Si itself has next to no moment. The cell has a net moment of 0.22 μB.", "On Fe the Si would change the volume by +2.6 Å³, and has 9 Zr at 2.76 to 3.21 Å and 3 Fe at 2.82 to 2.84 Å. On Zr1 it would change the volume by −11.5 Å³, and has 6 Fe at 2.50 Å and 2 Zr at 3.11 Å. On Zr1 it would change the volume by −10.7 Å³, and has 6 Fe at 2.50 Å. On N it would change the volume by +25.4 Å³, and has 6 Zr at 2.51 Å.", "No site between the atoms was calculated. Each cell was relaxed again after the Si had been pushed 0.3 Å off its place, so that no symmetry could hold it. That lowered the cell's energy by 0.19 eV for the lone Si on Zr2 and 0.20 eV for the lone Si on Zr2, and the results above are for those forms. A lower form may still have been missed. Zero-point motion and the entropy of vibrations are left out.", "The remaining notes are on the crystal's structure and ground state.", "In its magnetic order, a distortion strains the crystal by up to 0.3% and shifts atoms by up to 0.03 Å, which is averaged out in the structure that is given."]}, "run_times": {"this_property": ["Choice of a supercell: 2 s on 16 vCPUs (AMD EPYC).", "r²SCAN single point, 17 runs (56 atoms, 150 k-points, spin-polarised): 3.2 to 9.6 min each on 16 vCPUs, summing to 99 min.", "r²SCAN relaxation in a fixed cell, 29 runs (56 atoms, 24 k-points, spin-polarised): from 1.8 min (6 steps) to 5.8 min (9 steps) on 16 vCPUs, summing to 93 min.", "Together these used 51 vCPU-hours.", "Its runs, timed or not, include those on the perfect crystal, but not any shared ones behind its elements' energies and its competing phases."]}}